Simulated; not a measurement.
{"formula": "Rh2Te", "space_group": "P-62m", "property": "plasma frequency and Fermi velocity", "method": {"name": "r²SCAN", "program": "The DFT code and BoltzTraP2 26.3.1", "known_error": "In our tests on 28 metals, its plasma frequencies missed the measured ones by 13% in the median and were mostly too high, most of all in the magnets Fe and FeSn, at 1.7 and 2.6 times the measured."}, "notes": ["BoltzTraP2 interpolated the bands from 140 irreducible k-points. The sums over the Fermi surface are at 300 K, without spin–orbit coupling. The plasma frequency is Drude's, unscreened. All electrons are taken to have one mean free path λ, which isn't calculated. Correlations that make electrons heavier are left out."], "structure": {"cell": {"a": 6.815, "c": 3.739}, "sites": [["Rh", "3f", 0.3871, 0, 0], ["Rh", "3g", 0.7332, 0, 0.5], ["Te", "1a", 0, 0, 0], ["Te", "2d", "1/3", "2/3", 0.5]], "relaxed_in": "r²SCAN", "starting_structure": "a calculated one from the Alexandria database"}, "values": {"plasma_frequency_eV": 2.43, "rms_fermi_velocity_1e5_m_per_s": 3.09, "resistivity_times_mean_free_path_1e-16_ohm_m2": 27.3, "lowest_plasma_frequency_eV": 2.41, "highest_plasma_frequency_eV": 2.46, "resistivity_times_mean_free_path_along_best_axis_1e-16_ohm_m2": 24.6, "resistivity_times_mean_free_path_along_worst_axis_1e-16_ohm_m2": 28.9}, "ground_state": {"method": "r²SCAN", "program": "dft", "energy_above_hull_meV_per_atom": 82, "magnetic_order": "none"}, "notes_on_the_results": {"notes": ["The plasma frequency is 2.41 eV in the ab plane and 2.46 along c, with a root mean square of 2.43. On their own k-mesh, these sums have 0.39 states per eV and atom at the Fermi level.", "The resistivity times λ is 28.9 × 10⁻¹⁶ Ω m² in the ab plane and 24.6 along c, with a harmonic mean of 27.3."]}, "run_times": {"this_property": ["r²SCAN single point with band energies (9 atoms, 396 k-points, bands at 56 k-points): 30 s on 4 vCPUs (Intel Xeon).", "r²SCAN single point with band energies, 2 runs (9 atoms, 396 k-points): 25 s (bands at 140 k-points) and 36 s (bands at 320 k-points) on 16 vCPUs (Intel Xeon).", "BoltzTraP2, band interpolation and Boltzmann transport, 2 runs (9 atoms): 3 s (5 bands, 56 irreducible k-points) and 3 s (6 bands, 140 irreducible k-points) on 4 vCPUs (AMD EPYC).", "Together these used 19 vCPU-minutes."]}}